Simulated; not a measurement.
{"formula": "ZnGa2O4", "space_group": "Imma", "property": "vacancy", "of": {"defect": "Ga vacancy", "site": ["Ga", "4a", 0, 0, 0], "charge": 0}, "method": {"name": "r²SCAN supercell, relaxed in a fixed cell", "program": "dft", "known_error": "In 25 pure metals the vacancy's energy was 0.3 eV from the measured one on average and up to 1.1 eV off, and five vacancies other than O's in compounds with a gap were 0.2 to 1.1 eV too low; no alloy or metallic compound was checked, and of magnetic compounds only two oxides, whose O vacancies were 0.3 and 0.9 eV too high."}, "notes": ["It is in a supercell of 84 atoms that repeats every 10.2 Å.", "In the compound the chemical potential of Ga is at most its element's, and wherever it is lower, the vacancy costs less by as much.", "Only the neutral defect was calculated, though in a crystal with a gap a charged one may cost less.", "An element's sites are numbered in the order in which the structure lists them.", "The remaining notes are on the crystal's structure and ground state.", "The gap of an oxide of Zn, Cd, In or tetravalent Sn in r²SCAN is often half the real one."], "caution": "Some of these results are doubtful; see the notes after them.", "structure": {"cell": {"a": 5.811, "b": 5.934, "c": 8.328}, "sites": [["Zn", "4c", 0.25, 0.25, 0.25], ["Ga", "4a", 0, 0, 0], ["Ga", "4e", 0, 0.25, 0.6347], ["O", "8h", 0, 0.005, 0.2354], ["O", "8i", 0.2352, 0.25, 0.9979]], "relaxed_in": "r²SCAN", "starting_structure": "a guess, made by putting other elements into another crystal's structure, and relaxing or resizing it with learned potentials"}, "values": {"formation_energy_with_its_atom_put_in_its_element_eV": 8.37, "the_same_with_no_atom_moved_eV": 10.16, "element_as": "α-Ga (space group Cmce)", "change_of_net_moment_muB": null}, "ground_state": {"method": "r²SCAN", "program": "dft", "energy_above_hull_meV_per_atom": 57, "magnetic_order": "none"}, "notes_on_the_results": {"notes": ["Of the sites that DFT relaxed, the cheapest is Ga1.", "Relaxing moves the nearest atoms: 6 O by 0.22 Å outwards on average.", "It has no moment in this cell, where both spins share an odd number of electrons equally, though a lone vacancy would have at least one unpaired. A state with 3.0 μB lies 0.15 eV lower in this cell. It was set aside, since it lies higher once each has its estimated correction for band filling. That estimate is rough for such a vacancy, so its moment is unsure. The crystal's gap in r²SCAN is 2.08 eV, and the vacancy leaves 3.0 holes in the valence band or near it. Electrons or holes crowd the band of so small a cell, and an estimate of that, 0.64 eV, has been taken off the energy. Even so, the vacancy's energy can lie 0.5 eV from a lone one's.", "Many real oxides, nitrides and halides trap a hole on one or two anions beside a cation's vacancy, and a functional without exact exchange tends to spread it. So such a vacancy's empty levels may lie much deeper in the gap, and nothing here shows that it is a shallow acceptor.", "A learned potential (PET-OMat) gave DFT its first guesses. It also pushed the atoms around this vacancy to look for other minima, and the lowest that it reached in that way led DFT to a higher form. Seven further starting structures for DFT had a new bond between two of the vacancy's anions. Those gave no clearly lower form. Also relaxed: Ga2 from its first guess, 0.75 eV higher (its largest move is O's 0.23 Å); Ga2 from a pushed guess, 0.77 eV higher (its largest move is O's 2.06 Å, its shortest new contact is O–O at 1.35 Å and its highest filled level lies about 0.7 eV above the valence band); Ga1 from a pushed guess, 0.80 eV higher (its largest move is O's 0.77 Å and its shortest new contact is O–O at 1.50 Å); Ga2 from a starting structure with bonded anions, 1.07 eV higher; Ga2 from a starting structure with bonded anions, 1.15 eV higher; Ga1 from a starting structure with bonded anions, 1.39 eV higher; Ga2 from a starting structure with bonded anions, 1.73 eV higher; Ga1 from a starting structure with bonded anions, 1.98 eV higher; Ga1 from a starting structure with bonded anions, 2.46 eV higher.", "The remaining notes are on the crystal's structure and ground state.", "The crystal lies 57 meV per atom above another structure of this formula, one from the Materials Project in space group Fd-3m."]}, "run_times": {"this_property": ["The learned potential PET-OMat, relaxations of a supercell with a vacancy (83 atoms, 2 defect positions): 77 s on 16 vCPUs (AMD EPYC).", "r²SCAN relaxation in a fixed cell, 23 runs (8 k-points): from 28 s (83 atoms, 5 steps) to 2.0 min (83 atoms, 16 steps) on 16 vCPUs (AMD EPYC), summing to 26 min.", "r²SCAN single point, 27 runs (83 atoms): from 30 s (8 k-points) to 1.8 min (8 k-points, spin-polarised) on 16 vCPUs, summing to 24 min.", "r²SCAN single point, 4 runs: from 7 s (14 atoms, 48 k-points) to 6.4 min (83 atoms, 8 k-points, spin-polarised) on 4 vCPUs, summing to 11 min.", "Together these used 15 vCPU-hours.", "Its runs, timed or not, include those on the perfect crystal, but not any shared ones behind its element's energy."]}}